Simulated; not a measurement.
{"formula": "Sc4SnC2Sb", "space_group": "P-6m2", "property": "plasma frequency and Fermi velocity", "method": {"name": "r²SCAN", "program": "The DFT code and BoltzTraP2 26.3.1", "known_error": "In our tests on 28 metals, its plasma frequencies missed the measured ones by 13% in the median and were mostly too high, most of all in the magnets Fe and FeSn, at 1.7 and 2.6 times the measured."}, "notes": ["BoltzTraP2 interpolated the bands from 300 irreducible k-points. The sums over the Fermi surface are at 300 K, without spin–orbit coupling. The plasma frequency is Drude's, unscreened. All electrons are taken to have one mean free path λ, which isn't calculated. Correlations that make electrons heavier are left out."], "values": {"plasma_frequency_eV": 4.52, "rms_fermi_velocity_1e5_m_per_s": 5.77, "resistivity_times_mean_free_path_1e-16_ohm_m2": 18.5, "lowest_plasma_frequency_eV": 0.81, "highest_plasma_frequency_eV": 5.5, "resistivity_times_mean_free_path_along_best_axis_1e-16_ohm_m2": 12.7, "resistivity_times_mean_free_path_along_worst_axis_1e-16_ohm_m2": 196}, "structure": {"cell": {"a": 3.399, "c": 14.494}, "sites": [["Sc", "2g", 0, 0, 0.3362], ["Sc", "2h", "1/3", "2/3", 0.1703], ["Sn", "1a", 0, 0, 0], ["C", "2i", "2/3", "1/3", 0.2544], ["Sb", "1d", "1/3", "2/3", 0.5]], "relaxed_in": "r²SCAN", "starting_structure": "a calculated one from the Open Quantum Materials Database"}, "ground_state": {"method": "r²SCAN", "program": "dft", "energy_above_hull_meV_per_atom": 12, "magnetic_order": "none"}, "notes_on_the_results": {"notes": ["The plasma frequency is 5.50 eV in the ab plane and 0.81 along c, with a root mean square of 4.52. On their own k-mesh, these sums have 0.43 states per eV and atom at the Fermi level.", "The resistivity times λ is 12.7 × 10⁻¹⁶ Ω m² in the ab plane and 196 along c, with a harmonic mean of 18.5."]}, "run_times": {"this_property": ["r²SCAN single point with band energies, 2 runs (8 atoms, 432 k-points): 17 s (bands at 72 k-points) and 22 s (bands at 120 k-points) on 4 vCPUs (AMD EPYC).", "r²SCAN single point with band energies, 3 runs (8 atoms, 432 k-points): from 10 s (bands at 300 k-points) to 17 s (bands at 320 k-points) on 16 vCPUs (AMD EPYC), summing to 40 s.", "BoltzTraP2, band interpolation and Boltzmann transport, 3 runs (8 atoms, 5 bands): from 5 s (300 irreducible k-points) to 13 s (120 irreducible k-points) on 4 vCPUs (AMD EPYC), summing to 30 s.", "Together these used 15 vCPU-minutes."]}}